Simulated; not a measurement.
{"formula": "BaMg2F8", "space_group": "C2/m", "property": "spin–orbit splittings at the band edges", "method": {"name": "r²SCAN with spin–orbit coupling", "program": "dft", "known_error": "In our tests on 11 semiconductors with no atom heavier than tellurium, r²SCAN's split-off energies were typically 5% under the measured ones (in Carrier and Wei, arXiv:cond-mat/0403409), while its gaps are usually too narrow, and its spin splittings have had only one test against measurement (Sakano et al., arXiv:1205.3005)."}, "notes": ["The bands, and so the gap, were made self-consistent with spin–orbit coupling, with no atom moved.", "The crystal has an inversion, which with time reversal keeps every level twofold, so no band's spins are split.", "Coordinates of k are in the reciprocal axes of the conventional cell.", "The remaining notes are on the crystal's structure and ground state.", "The gap of a halide in r²SCAN is typically 25 to 35% too narrow, by our tests."], "values": {"r²SCAN_gap_without_the_coupling_eV": 2.02, "r²SCAN_gap_with_the_coupling_eV": 2.02, "valence_top_at": "zone-boundary point k = (0, 1, 0)", "conduction_bottom_at": "zone-boundary point k = (0, 0, 0.5)", "valence_spin_splitting_meV": 0, "valence_spin_splitting_coefficient_α_eV_Å": 0, "conduction_spin_splitting_meV": 0, "conduction_spin_splitting_coefficient_α_eV_Å": 0}, "structure": {"cell": {"a": 6.175, "b": 11.079, "c": 3.921, "beta": 91.35}, "sites": [["Ba", "2a", 0, 0, 0], ["Mg", "4h", 0, 0.2711, 0.5], ["F", "4g", 0, 0.2539, 0], ["F", "4i", 0.4434, 0, 0.1557], ["F", "8j", 0.2215, 0.1318, 0.5126]], "relaxed_in": "r²SCAN", "starting_structure": "a calculated one from the Alexandria database"}, "ground_state": {"method": "r²SCAN", "program": "dft", "energy_above_hull_meV_per_atom": 68, "magnetic_order": "none"}, "notes_on_the_results": {"notes": ["Without the coupling, neither edge is a threefold level that lies clear of the other bands, so no split-off energy is given."]}, "run_times": {"this_property": ["r²SCAN+SOC single point with band energies (11 atoms, 60 k-points, with a search for the band edges over many further k-points): 11 s on 16 vCPUs (AMD EPYC)."]}}